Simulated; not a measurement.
{"formula": "Pr3RuO7", "space_group": "Amm2", "property": "electric field gradients and quadrupole couplings", "method": {"name": "r²SCAN", "program": "our DFT code", "known_error": "In our tests on 74 crystals, none a known magnet or with a U, 83 quadrupole couplings lay typically 10% from the measured ones, but small ones can be far off, and in four salts with nearly degenerate d orbitals Fe's Mössbauer splittings were mostly 1.6 to 3 times too large."}, "notes": ["The gradients are for atoms at rest. Vzz is the tensor's principal value of largest size. A coupling is the size of eQVzz/h, for the isotope's tabulated quadrupole moment Q (Stone, IAEA, INDC(NDS)-0833, 2021). A site's number counts its element's sites in the structure's order.", "The gradients are those of the magnetic state, whose order, uneven filling of the orbitals or slight distortion can give a site a gradient or an asymmetry that the structure's symmetry forbids. Where it makes a site's atoms differ, the largest is given. An NQR line leaves out the hyperfine field of that order, which would split it.", "Any hyperfine field from the 4f moments of Pr is left out.", "The remaining notes are on the crystal's structure and ground state.", "Pr is calculated as trivalent, with its 4f electrons held in the core, so their moment and levels are left out. Its PAW file is pslibrary's, regenerated with an added f projector that was set by agreement with VASP.", "Pr's filled 4f level can really lie above the anions' bands, and narrow the gap greatly.", "r²SCAN can choose the wrong magnetic order, or give one to a crystal that really has none."], "caution": "Some of these results are doubtful; see the notes after them.", "values": {"sites": {"Pr1": {"Vzz_1e21_V_per_m2": null}, "Pr2": {"Vzz_1e21_V_per_m2": null}, "Pr3": {"Vzz_1e21_V_per_m2": null}, "Ru": {"Vzz_1e21_V_per_m2": 8.72, "asymmetry": 0.09, "isotope": "101Ru", "quadrupole_coupling_size_MHz": 97.0, "highest_NQR_line_MHz": 29.1}, "O1": {"Vzz_1e21_V_per_m2": 9.14, "asymmetry": 0.03, "Vzz_axis": "along a", "isotope": "17O", "quadrupole_coupling_size_MHz": 5.66, "highest_NQR_line_MHz": 1.7}, "O2": {"Vzz_1e21_V_per_m2": 9.59, "asymmetry": 0.15, "Vzz_axis": "along a", "isotope": "17O", "quadrupole_coupling_size_MHz": 5.94, "highest_NQR_line_MHz": 1.77}, "O3": {"Vzz_1e21_V_per_m2": 1.54, "asymmetry": 0.86, "Vzz_axis": "along a", "isotope": "17O", "quadrupole_coupling_size_MHz": 0.951, "highest_NQR_line_MHz": 0.258}, "O4": {"Vzz_1e21_V_per_m2": 1.35, "asymmetry": 0.9, "Vzz_axis": "along a", "isotope": "17O", "quadrupole_coupling_size_MHz": 0.835, "highest_NQR_line_MHz": 0.224}, "O5": {"Vzz_1e21_V_per_m2": 5.66, "asymmetry": 0.27, "Vzz_axis": "towards a neighbouring Ru", "isotope": "17O", "quadrupole_coupling_size_MHz": 3.51, "highest_NQR_line_MHz": 1.04}, "O6": {"Vzz_1e21_V_per_m2": 5.69, "asymmetry": 0.43, "Vzz_axis": "towards a neighbouring Ru", "isotope": "17O", "quadrupole_coupling_size_MHz": 3.52, "highest_NQR_line_MHz": 1.02}}}, "structure": {"cell": {"a": 7.563, "b": 11.047, "c": 7.537}, "sites": [["Pr", "4c", 0.2476, 0, 0], ["Pr", "4d", 0, 0.2177, 0.3402], ["Pr", "4e", 0.5, 0.2241, 0.7189], ["Ru", "4c", 0.2515, 0, 0.533], ["O", "2a", 0, 0, 0.4578], ["O", "2b", 0.5, 0, 0.6184], ["O", "4d", 0, 0.1329, 0.058], ["O", "4e", 0.5, 0.1306, 0], ["O", "8f", 0.2107, 0.124, 0.7196], ["O", "8f", 0.2938, 0.1259, 0.3618]], "relaxed_in": "r²SCAN", "starting_structure": "a measured one from the Crystallography Open Database"}, "ground_state": {"method": "r²SCAN", "program": "our DFT code", "energy_above_hull_meV_per_atom": 0, "magnetic_order_without_4f_moments": "antiferromagnetic"}, "notes_on_the_results": {"notes": ["In 10²¹ V/m², Vzz comes out as +23.4 (asymmetry 0.75) at Pr1, −18.4 (asymmetry 0.70) at Pr2 and −21.3 (asymmetry 0.53) at Pr3. That isn't given as a value, since the 4f electrons are frozen as a round shell, which leaves out their own gradient.", "By Löwdin's projections, O1's p orbital along the axis of Vzz holds 1.51 electrons, and the two across it 1.71 each on average; O2's p orbital along the axis of Vzz holds 1.50 electrons, and the two across it 1.72 each on average; O6's p orbital along the axis of Vzz holds 1.54 electrons, and the two across it 1.69 each on average. These counts move charge from anions to cations, so they compare only between sites with like neighbours, and to about 0.03 electron. In our tests such counts followed large changes of a gradient, but not always those of about 10%.", "Where the asymmetry is near 1, Vzz's sign and axis say little.", "The remaining notes are on the crystal's structure and ground state.", "The crystal's relaxation began in space group Cmcm with 22 atoms in the primitive cell, and didn't keep that symmetry.", "The pattern of the opposed spins is in doubt, since the order that was lowest in rougher runs seems to lack a change of structure by which the ground state gained.", "Without a U, the gap in r²SCAN of a compound with moments on an open d shell can be several times too narrow.", "The ground state leaves out spin–orbit coupling, which is strong on Ru, and can change or remove the moments, and with them the order and any gap."]}, "run_times": {"this_property": ["Our DFT code, r²SCAN single point with electric field gradients (44 atoms, 96 k-points, spin-polarised): 2.7 min on 16 vCPUs (AMD EPYC).", "Our DFT code, r²SCAN single point (44 atoms, 96 k-points, spin-polarised): 2.6 min on 16 vCPUs (AMD EPYC).", "Together these used 85 vCPU-minutes."]}}